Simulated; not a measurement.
{"formula": "Al8SbAs7", "space_group": "F-43m", "property": "a dopant's or impurity's charge states, levels and formation energy", "of": {"defect": "V on Al's site", "site": ["Al", "16e", 0.13, 0.13, 0.13]}, "series": ["Guests on Al's site in Al8SbAs7 (F-43m)", "V on Al's site in different crystals"], "results": {"r²SCAN": {"method": {"name": "r²SCAN supercell at one k-point, searched from several starting structures in PBEsol, corrected for its size, and set against HSE06's band edges, with the energies of the states that are stable or nearly so from a larger supercell of 128 atoms at four k-points", "program": "VASP 6.6.1 for the supercells and the alignment of the band edges, and our DFT code for the host's permittivities, gap in HSE06 and competing phases, with our own scripts for the search, the relaxations and the size correction", "known_error": "As it's run here, against 45 measured levels of 3d metals on a site (19 in Si or Ge), this method was 0.21 eV off on average, or 17% of the gap (101% at worst), and mostly too high, where guessing mid-gap is 24% off. Any that it didn't find in the gap (8) count as at its edge. That missed our pass mark, since it often mistook the change from one guest to another. As it's run here, 30 levels of 3d metals were 0.19 eV from measured ones on average, or 22% of their mean depth, and mostly too high. Any that it didn't find in the gap (1) count as at its edge. The tests of the method as it's run here weren't blind: the calculation, and our rules for which values count, were refined after results on those cases had been seen, though nothing was fitted to them. With earlier builds and no larger supercell, a blind test passed our mark on 28 levels of Ti to Cu, nearly all in tetrahedral semiconductors, whose depths were 0.18 eV from measured ones on average (21% of the mean depth), though both in gaps of over 3.5 eV were 0.8 eV too high. Formation energies were checked only for 8 interstitial 3d metals in Si, and were 0.43 eV (16%) from measured ones on average, and mostly too low.", "formation_energies": "They are VASP's, all lowered by 0.02 eV, which is our DFT code's difference from it on single points at a charge of 0, each with its own elements. That is because VASP's PAW files here are lighter."}, "values": {"host_band_gap_in_HSE06_eV": 1.65, "stable_charges": [1, 0], "transition_levels": [{"charges": "+1/0", "above_valence_band_eV": 0.13, "below_conduction_band_eV": 1.52}], "formation_energy_with_fermi_level_at_valence_band_top_eV": {"+2": 1.35, "+1": 1.1, "0": 1.23, "-1": 2.89, "-2": 5.14}, "formation_energy_with_fermi_level_in_mid_gap_eV": 1.23, "growth_for_these_energies": {"favours_the_defect": "most", "chemical_potentials_from_elements_at_0_K_eV": {"V": -0.4, "Al": -0.32}, "in_equilibrium_with": ["the phases into which the crystal would decompose, in its place", "solid AlAs from the Materials Project", "solid VAs from the Materials Project"]}, "unpaired_electrons": {"+1": 1, "0": 2}}, "bader_charges": {"method": "Bader's partition of r²SCAN's density in our DFT code, on VASP's structures and spins, in units of e. They are usually much smaller than formal charges.", "by_the_cell's_charge": {"+1": {"guest": 1.21, "atom_that_it_replaces": 2.07, "nearest_neighbours": [{"element": "Sb", "count": 1, "mean_charge": -1.53, "in_the_perfect_crystal": -1.97}, {"element": "As", "count": 3, "mean_charge": -1.77, "in_the_perfect_crystal": -2.09}]}, "0": {"guest": 1.18, "atom_that_it_replaces": 2.07, "nearest_neighbours": [{"element": "Sb", "count": 1, "mean_charge": -1.69, "in_the_perfect_crystal": -1.97}, {"element": "As", "count": 3, "mean_charge": -1.89, "in_the_perfect_crystal": -2.09}]}}}, "second_code": {"method": "Our DFT code repeated the stable states in r²SCAN as single points on VASP's structures and spins, with its own PAW files and its own energies of the elements. It then searched each for a lower electronic state, with the spin free and the atoms held. The structures, the band edges, any change in a larger supercell and any hydrogen-like estimate are taken from the first calculation, so those aren't checked.", "levels_above_valence_band": {"(+1/0)": {"VASP_eV": 0.13, "dft_eV": 0.12, "difference_as_percent_of_the_gap": -0.4}}, "formation_energy_from_the_elements_in_mid_gap": {"VASP_eV": 1.17, "dft_eV": 1.15, "difference_as_percent": -1.8}, "search_by_charge": {"+1": "It found no state more than 0.05 eV lower.", "0": "It found no state more than 0.05 eV lower."}}}, "HSE06": {"method": {"name": "HSE06 supercell at one k-point, with the atoms relaxed from where r²SCAN left them after a search in PBEsol, and corrected for its size, with r²SCAN's changes of energy in a larger supercell of 128 atoms at four k-points", "program": "Our DFT code, after the semilocal runs in VASP 6.6.1, with our own scripts for the search, the relaxations and the size correction", "known_error": "As it's run here, against 45 measured levels of 3d metals on a site (19 in Si or Ge), this method was 0.18 eV off on average, or 16% of the gap (101% at worst), where guessing mid-gap is 24% off. Any that it didn't find in the gap (7) count as at its edge. That missed our pass mark, since it often mistook the change from one guest to another. As it's run here, 30 levels of 3d metals were 0.18 eV from measured ones on average, or 21% of their mean depth. Any that it didn't find in the gap (5) count as at its edge. The tests of the method as it's run here weren't blind: the calculation, and our rules for which values count, were refined after results on those cases had been seen, though nothing was fitted to them."}, "values": {"host_band_gap_eV": 1.66, "stable_charges": [0, -1], "transition_levels": [{"charges": "0/-1", "above_valence_band_eV": 1.48, "below_conduction_band_eV": 0.18}], "capture_of_a_carrier": {"check_of_the_relaxation_energy": {"method": "r²SCAN in VASP, on its own structures, corrected for each cell's size", "in_the_first_supercell_at_one_k_point_eV": 0.17, "in_128_atoms_with_four_k_points_eV": 0.18}, "charge_before": -1, "captures": "hole", "zero_phonon_line_eV": 1.48, "relaxation_energy_eV": 0.19, "mean_phonon_energy_meV": 30, "huang_rhys_factor": 6.4, "classical_barrier_to_nonradiative_capture_eV": 2.18, "emission_peak_if_radiative_eV": 1.29, "emission_width_at_300_K_eV": 0.25}}}, "DD-RSH-CAM": {"method": {"name": "DD-RSH-CAM supercell at one k-point, with the atoms relaxed from where r²SCAN left them after a search in PBEsol, and corrected for its size, with r²SCAN's changes of energy in a larger supercell of 128 atoms at four k-points", "program": "Our DFT code, after the semilocal runs in VASP 6.6.1, with our own scripts for the search, the relaxations and the size correction", "known_error": "As it's run here, against 42 measured levels of 3d metals on a site (19 in Si or Ge), this method was 0.23 eV off on average, or 19% of the gap (89% at worst), where guessing mid-gap is 24% off. Any that it didn't find in the gap (7) count as at its edge. That missed our pass mark, since it often mistook the change from one guest to another. It gave no value for 3 more. As it's run here, 27 levels of 3d metals were 0.44 eV from measured ones on average, or 51% of their mean depth. We count that as a miss. Any that it didn't find in the gap (7) count as at its edge. It gave no value for 3 more, which may be the harder ones. The tests of the method as it's run here weren't blind: the calculation, and our rules for which values count, were refined after results on those cases had been seen, though nothing was fitted to them."}, "values": {"host_band_gap_eV": 1.78, "stable_charges": [0, -1], "transition_levels": [{"charges": "0/-1", "above_valence_band_eV": 1.35, "below_conduction_band_eV": 0.44}], "capture_of_a_carrier": {"check_of_the_relaxation_energy": {"method": "r²SCAN in VASP, on its own structures, corrected for each cell's size", "in_the_first_supercell_at_one_k_point_eV": 0.17, "in_128_atoms_with_four_k_points_eV": 0.18}, "charge_before": -1, "captures": "hole", "zero_phonon_line_eV": 1.35, "relaxation_energy_eV": 0.24, "mean_phonon_energy_meV": 30, "huang_rhys_factor": 8.0, "classical_barrier_to_nonradiative_capture_eV": 1.3, "emission_peak_if_radiative_eV": 1.11, "emission_width_at_300_K_eV": 0.27}}}}, "agreement": "The functionals r²SCAN, HSE06 and DD-RSH-CAM disagree on whether this defect can turn positive (a donor level) or negative (an acceptor level): in r²SCAN it is stable at a charge of +1 and 0; in HSE06 and DD-RSH-CAM at 0 and −1. A level counts here however deep it is, and needn't dope the crystal. The one level that can be compared is (0/−1): HSE06 and DD-RSH-CAM put it 89% and 76% of the way up their gaps, and differ by 13% of the gap. These results aren't independent: the hybrids start from r²SCAN's structures and spins, or from each other's, and try no other charge, and r²SCAN takes HSE06's band edges.", "formation_energy_from_the_elements_in_mid_gap": {"about": "The guest comes from its element at 0 K, and any atom that it replaces returns to its own, so no compound limits their chemical potentials. The Fermi level is in the middle of HSE06's gap, and each method has its own lowest charge there. The elements have r²SCAN's structures and magnetic orders in each method, but for weak moments and moves worth under 0.05 eV, and any change that r²SCAN found in a larger supercell is added in each. Unless it's noted otherwise, the r²SCAN and rev-vdW-DF2 values are VASP's, shifted by our DFT code's difference from it on single points in r²SCAN. The HSE06 value comes from the same code and supercells as its levels, with no dispersion forces. The rev-vdW-DF2 value comes from single points in VASP on r²SCAN's structures and spins, at each charge within 0.5 eV of the lowest in r²SCAN. HSE06's and rev-vdW-DF2's formation energies haven't been checked against measurements. HSE06's value rests on elemental V, and a hybrid is poorly suited to a metal with partly filled d bands.", "r²SCAN": {"program": "VASP, shifted towards our DFT code", "charge": 0, "energy_eV": 1.15}, "HSE06": {"program": "our DFT code", "charge": 0, "energy_eV": 0.64, "by_charge_with_fermi_level_at_valence_band_top_eV": {"0": 0.64, "−1": 2.12}}, "rev-vdW-DF2": {"program": "VASP, shifted towards our DFT code", "charge": 0, "energy_eV": 1.7}, "agreement": {"on_the_sign": "they agree", "spread_eV": 1.06, "spread_as_percent_of_the_mean_size": 91}}, "explaining_quantities": {"about": "These are for the first supercell, and the charges that came out stable, except those whose energy is only an estimate. Each functional relaxes from the last one's structure, and stops once it's predicted to gain under 8 meV more (16 in r²SCAN, after its first step), so distances may be a few hundredths of an Å off its own minimum, or still the last one's. One k-point can split bonds that should be equal, by as much as 6% for a soft centre in a narrow gap, and so a splitting of that size doesn't show a real distortion. A guest's move off its site may be false too. Orbitals are Kohn–Sham ones at the supercell's one k-point, which misses the band edges, and count from that functional's own valence-band top with no correction for the cell's charge, so they aren't transition levels. The nearest atoms needn't all be bonded.", "host_band_edges_on_r²SCAN's_structure_with_the_mean_potentials_aligned": {"r²SCAN": {"valence_band_top_eV": 0.0, "conduction_band_bottom_eV": 1.37}, "HSE06": {"valence_band_top_eV": -0.25, "conduction_band_bottom_eV": 1.4}}, "host_static_permittivity_in_r²SCAN_principal_values": [10.5, 10.5, 10.5], "r²SCAN": {"moments_and_shares": "within VASP's atomic spheres", "nearest_atoms_of_the_replaced_atom_Å": {"As": [2.46, 2.46, 2.46], "Sb": [2.59]}, "by_charge": {"+1": {"nearest_atoms_Å": {"As": [2.43, 2.44, 2.45], "Sb": [2.61]}, "guest_off_its_site_Å": 0.14, "largest_move_of_a_host_atom_Å": 0.12, "the_cell's_moment_μB": 1, "moment_on_the_guest_μB": 1.38, "highest_filled_orbital": {"eV": -0.21, "percent_on_the_guest": 36}, "lowest_empty_orbital": {"eV": 0.19, "percent_on_the_guest": 80}}, "0": {"nearest_atoms_Å": {"As": [2.47, 2.47, 2.49], "Sb": [2.62]}, "guest_off_its_site_Å": 0.08, "largest_move_of_a_host_atom_Å": 0.05, "the_cell's_moment_μB": 2, "moment_on_the_guest_μB": 1.99, "highest_filled_orbital": {"eV": -0.06, "percent_on_the_guest": 68}, "lowest_empty_orbital": {"eV": 1.34, "percent_on_the_guest": 77}}}}, "HSE06": {"moments_and_shares": "Hirshfeld's and Voronoi's, in our DFT code", "nearest_atoms_of_the_replaced_atom_Å": {"As": [2.46, 2.46, 2.46], "Sb": [2.58]}, "by_charge": {"0": {"nearest_atoms_Å": {"As": [2.47, 2.47, 2.49], "Sb": [2.61]}, "guest_off_its_site_Å": 0.08, "largest_move_of_a_host_atom_Å": 0.05, "the_cell's_moment_μB": 2, "moment_on_the_guest_μB": 2.07, "highest_filled_orbital": {"eV": -0.24, "percent_on_the_guest": 2}, "lowest_empty_orbital": {"eV": 1.85, "percent_on_the_guest": 45}}, "-1": {"nearest_atoms_Å": {"As": [2.51, 2.51, 2.52], "Sb": [2.65]}, "guest_off_its_site_Å": 0.22, "largest_move_of_a_host_atom_Å": 0.21, "the_cell's_moment_μB": 3, "moment_on_the_guest_μB": 2.63, "highest_filled_orbital": {"eV": 0.68, "percent_on_the_guest": 51}, "lowest_empty_orbital": {"eV": 2.11, "percent_on_the_guest": 8}}}}, "DD-RSH-CAM": {"moments_and_shares": "Hirshfeld's and Voronoi's, in our DFT code", "nearest_atoms_of_the_replaced_atom_Å": {"As": [2.46, 2.46, 2.46], "Sb": [2.58]}, "by_charge": {"0": {"nearest_atoms_Å": {"As": [2.49, 2.49, 2.51], "Sb": [2.63]}, "guest_off_its_site_Å": 0.07, "largest_move_of_a_host_atom_Å": 0.07, "the_cell's_moment_μB": 2, "moment_on_the_guest_μB": 2.12, "highest_filled_orbital": {"eV": -0.24, "percent_on_the_guest": 4}, "lowest_empty_orbital": {"eV": 2.07, "percent_on_the_guest": 23}}, "-1": {"nearest_atoms_Å": {"As": [2.55, 2.55, 2.55], "Sb": [2.68]}, "guest_off_its_site_Å": 0.23, "largest_move_of_a_host_atom_Å": 0.25, "the_cell's_moment_μB": 3, "moment_on_the_guest_μB": 2.72, "highest_filled_orbital": {"eV": 0.19, "percent_on_the_guest": 34}, "lowest_empty_orbital": {"eV": 2.25, "percent_on_the_guest": 5}}}}}, "structure": {"host": {"relaxed_in": "r²SCAN", "relaxed_by": "our DFT code", "cell": {"a": 11.485}, "sites": [["Al", "16e", 0.13, 0.13, 0.13], ["Al", "16e", 0.6246, 0.6246, 0.6246], ["Sb", "4a", 0, 0, 0], ["As", "4b", 0.5, 0.5, 0.5], ["As", "24g", 0.5005, 0.25, 0.25]], "starting_structure": "an ordered model of a disordered alloy, made by putting other elements into a structure from the Materials Project or the Crystallography Open Database and relaxing it with the learned potential PET-OMat"}, "defect_in_r²SCAN": {"supercell_vectors_Å": [[0.0, 11.485, 0.0], [-11.485, 0.0, 0.0], [0.0, 0.0, 11.485]], "the_16_nearest_atoms_from_the_guest_by_charge_Å": {"+1": [["As", 1.29, -1.61, 1.28], ["As", 1.24, 1.33, -1.62], ["As", -1.59, 1.36, 1.27], ["Sb", -1.49, -1.48, -1.55], ["Al", 2.67, -0.02, 2.65], ["Al", 2.67, 2.72, -0.09], ["Al", -0.08, 2.74, 2.67], ["Al", -3.03, -0.11, 2.72], ["Al", -0.18, -3.01, 2.75], ["Al", 2.77, -3.0, -0.21], ["Al", 2.75, -0.11, -3.05], ["Al", -3.04, 2.8, -0.19], ["Al", -0.17, 2.8, -3.07], ["Al", -3.06, -3.01, -0.09], ["Al", -0.05, -3.02, -3.1], ["Al", -3.06, -0.01, -3.09]], "0": [["As", -1.57, 1.37, 1.33], ["As", 1.37, -1.57, 1.33], ["As", 1.35, 1.35, -1.59], ["Sb", -1.49, -1.49, -1.55], ["Al", -0.03, 2.73, 2.69], ["Al", 2.73, -0.03, 2.69], ["Al", 2.73, 2.73, -0.09], ["Al", -0.09, -2.98, 2.77], ["Al", -2.98, -0.09, 2.77], ["Al", -2.98, 2.8, -0.14], ["Al", 2.8, -2.98, -0.14], ["Al", -0.09, 2.79, -3.01], ["Al", 2.79, -0.09, -3.01], ["Al", -3.0, -3.0, -0.07], ["Al", -0.02, -3.01, -3.06], ["Al", -3.01, -0.02, -3.05]]}}}, "notes": {"on all the methods": ["Charges from +2 to −2 were calculated, in a supercell of 64 atoms whose images lie 11.5 Å apart. There, at one mean-value k-point, away from Γ, VASP relaxed 73 defect structures with PBEsol, and then, with r²SCAN, the best at each charge that the defect held. A relaxation stops, often at its first step in the second functional, once it is predicted to gain under 4 meV more in the first or 8 meV in the second (16 after its first step), and that gain is counted. One that runs out of steps may have up to 50 meV left. The size correction (after Kumagai and Oba) uses a static permittivity of 10.5. Of the structures in PBEsol, 16 began from random distortions on the reported site, at charges of +2, +1, 0 and −1. Where PBEsol left other forms near the best there, the lowest few were relaxed in r²SCAN too. Last, two in PBEsol began from the best structure of a nearby charge. That stage found no clearly lower state that is counted. Each of two sites of Al had its own search through the charges. The numbers here are for the site Al1, on which the defect costs least in r²SCAN, to within 0.05 eV, at a charge of 0.", "The levels on the other site are only for information, and are from r²SCAN's energies in the first supercell, counted from HSE06's valence-band top. On Al2 it costs as much in mid-gap, and has (0/−1) at 1.43 eV.", "Only the nearest neighbours are listed, so longer bonds may be left out.", "An element's sites are numbered in the order in which the structure lists them.", "Every value leaves out spin–orbit coupling, which in r²SCAN narrows the host's gap by 0.13 eV (9%).", "The host was relaxed with its symmetry kept. On a coarser k-mesh that both codes took, VASP's gap with the supercell's PAW files differs from our DFT code's in HSE06 by +0.020 eV (+1.2%), and in DD-RSH-CAM by +0.085 eV (+4.8%). The conduction-band bottom is set by our DFT code's gap, so depths below it from VASP's cells would change by as much against VASP's own.", "DD-RSH-CAM's share of exact exchange comes from the electronic permittivity in r²SCAN, and wasn't made self-consistent. Fitted to the screening in the random-phase approximation on r²SCAN's bands, its inverse range is 1.18 Å⁻¹.", "The search can still miss a lower structure. In 91 settled defects of a random sample, twelve further random starting structures at each charge that they held lowered the least energy at some Fermi level by over 0.1 eV in 11, in r²SCAN's first supercell. The median of those falls was 0.4 eV (17% of the gap), and the largest 1.9 eV. Counting unstable charges too, 27 of 424 states fell by over 0.1 eV. This record's values include no such further random structures.", "To scale any error here, 0.1 eV is 6% of this crystal's gap in HSE06. The tests and other runs of ours that the methods' notes cite mostly used earlier builds of the programs."], "on r²SCAN": ["Aligned by the mean electrostatic potential, HSE06's valence-band top lies 0.25 eV below r²SCAN's, and its conduction-band bottom 0.03 eV above r²SCAN's, whose gap is 1.37 eV with the supercell's settings. Unless it is said below, a deep level stays put while those edges move, so its depth changes by that edge's shift.", "With r²SCAN, VASP also relaxed the states that are stable or nearly so in a larger supercell, of 128 atoms whose images lie 16.2 Å apart, and corrected them likewise. That changed their energies by +0.08 eV at +2, +0.03 eV at +1, +0.03 eV at 0 and +0.12 eV at −1. In that cell they and the perfect crystal were last relaxed with four k-points in place of one, which by itself changed their energies by up to 0.03 eV. The results include those changes, while the structures are the first cell's. Any other charge takes the change of the nearest one that was repeated. Counting from the valence-band top, the first cell alone gave (+1/0) at 0.14 eV; (0/−1) at 1.56 eV.", "No negative state was found to be stable in the gap (though the crossing (0/−1) lies only 0.01 eV inside the conduction band).", "At a charge of +1, with one unpaired electron and 79% of the atoms' spin on one V, it has 3 As at 2.44 Å and 1 Sb at 2.61 Å, where Al had 3 As at 2.46 Å and 1 Sb at 2.59 Å. At a charge of 0, with two unpaired electrons and 88% of the atoms' spin on one V, it has 3 As at 2.48 Å and 1 Sb at 2.62 Å, where Al had 3 As at 2.46 Å and 1 Sb at 2.59 Å.", "These energies put the crystal 20 meV per atom above its competing phases of other formulas, which is within the functional's error, so it is taken as level with them, which narrows the chemical potentials' range or fixes them.", "Where V has a partly filled d or f shell, its levels are less sure, since r²SCAN misplaces such a shell.", "At a charge of +2, where it isn't stable, the last carriers may be the band's own, which only so small a cell holds near the defect. The level (+1/0) lies inside r²SCAN's own valence band, and would leave the gap if it moved with that edge to HSE06's.", "The chemical potentials rest on energies at 0 K in r²SCAN, by our DFT code, of the elements, the host and any competing phases, each relaxed within its symmetry and searched for lower magnetic states in small cells. Those phases were picked from lists of known and predicted crystals by earlier calculations and learned potentials' estimates, so one may have been missed. Unmeasured cells that seem to be only the host with a little of the guest weren't counted.", "The formation energy depends only on the difference between the two chemical potentials, and other pairs may give the same."], "on HSE06": ["Our DFT code then relaxed the perfect cell and five of the defect's structures in HSE06, on the same lattice. The perfect cell's atoms moved by up to 0.01 Å, which gained 0.00 eV, and the defect's structures were given the same moves beforehand. The valence-band top and the gap of 1.66 eV are HSE06's by our DFT code for the crystal's own cell, whose atoms were relaxed likewise, but on a k-mesh and with its symmetry kept. That widened the gap by 0.01 eV.", "At each structure's end our DFT code searched for a lower electronic state, with the net spin free. The atoms were held in that search, so it can miss a state that is lower only once they have moved. For the states that count it found none more than 0.03 eV lower.", "With r²SCAN, VASP also relaxed the states that are stable or nearly so in a larger supercell, of 128 atoms whose images lie 16.2 Å apart, and corrected them likewise. That changed their energies by +0.08 eV at +2, +0.03 eV at +1, +0.03 eV at 0 and +0.12 eV at −1. In that cell they and the perfect crystal were last relaxed with four k-points in place of one, which by itself changed their energies by up to 0.03 eV. HSE06 wasn't run in that cell, and its energies at those charges are given the same changes. Any other charge takes the change of the nearest one that was repeated.", "As the Fermi level rises through the gap, the defect's charge goes from 0 to −1. (0/−1) lies 1.48 eV above the valence-band top and 0.18 eV below the conduction-band bottom. No positive state was found to be stable in the gap (though the crossing (+1/0) lies only 0.22 eV inside the valence band).", "Counting from the valence-band top, the study from r²SCAN's energies, in HSE06's gap of 1.65 eV on r²SCAN's structure, has (+1/0) at 0.13 eV.", "At a charge of 0, with two unpaired electrons and 93% of the atoms' spin on one V, it has 3 As at 2.48 Å and 1 Sb at 2.61 Å, where Al had 3 As at 2.46 Å and 1 Sb at 2.58 Å. At a charge of −1, with three unpaired electrons and 87% of the atoms' spin on one V, it has 3 As at 2.51 Å and 1 Sb at 2.65 Å, where Al had 3 As at 2.46 Å and 1 Sb at 2.58 Å.", "The defect's own relaxation in HSE06 gained 0.02 eV at +2, 0.03 eV at +1, 0.02 eV at 0, 0.02 eV at −1 and 0.01 eV at −2.", "At a charge of −1 the defect can capture a hole from the valence-band top, which frees 1.48 eV. The atoms then move, by 2.5 amu^½ Å in mass-weighted distance, and give 0.19 eV to phonons, so the emission peaks at 1.29 eV. Of that relaxation, 0.03 eV is the correction for the cell's size, mostly for the ions' polarisation beyond it. The motion and its forces are only those within the cell. By the forces that set off that motion, the phonons' mean energy is 30 meV, and so the Huang–Rhys factor is 6.4. That makes the band 0.18 eV wide at half its height in the cold, and 0.25 eV at 300 K. The two states' parabolas cross 2.2 eV up, which is the classical barrier to capture without light. Any error in HSE06's gap passes into these energies. Stiff modes rule the phonons' mean energy, so the Huang–Rhys factor is a lower bound. This isn't the light of a transition within V's own d or f shells, which wasn't calculated. This hybrid's light, as it's calculated here, wasn't checked against measurement.", "Where V has a partly filled d or f shell, its levels are less sure, since its starting structures and spins come from semilocal functionals, and a hybrid too can misplace such a shell."], "on DD-RSH-CAM": ["Our DFT code then relaxed the perfect cell and five of the defect's structures in DD-RSH-CAM, on the same lattice. The perfect cell's atoms moved by up to 0.01 Å, which gained 0.00 eV, and the defect's structures were given the same moves beforehand. The valence-band top and the gap of 1.78 eV are DD-RSH-CAM's by our DFT code for the crystal's own cell, whose atoms were relaxed likewise, but on a k-mesh and with its symmetry kept. That hardly changed the gap. DD-RSH-CAM's share of exact exchange falls from 100% at short range to 12% at long range, which is the inverse of the crystal's electronic permittivity, and is half way between at 0.4 Å.", "At each structure's end our DFT code searched for a lower electronic state, with the net spin free. The atoms were held in that search, so it can miss a state that is lower only once they have moved. At a charge of +2 it found a state 0.52 eV lower, with a net moment of 4.0 μB, which isn't counted, since a carrier is in a band or a wide orbital there, which gains too much by exchange with itself in so small a cell.", "With r²SCAN, VASP also relaxed the states that are stable or nearly so in a larger supercell, of 128 atoms whose images lie 16.2 Å apart, and corrected them likewise. That changed their energies by +0.08 eV at +2, +0.03 eV at +1, +0.03 eV at 0 and +0.12 eV at −1. In that cell they and the perfect crystal were last relaxed with four k-points in place of one, which by itself changed their energies by up to 0.03 eV. DD-RSH-CAM wasn't run in that cell, and its energies at those charges are given the same changes. Any other charge takes the change of the nearest one that was repeated.", "As the Fermi level rises through the gap, the defect's charge goes from 0 to −1. (0/−1) lies 1.35 eV above the valence-band top and 0.44 eV below the conduction-band bottom. No positive state was found to be stable in the gap.", "Counting from the valence-band top, the study from r²SCAN's energies, in HSE06's gap of 1.7 eV, has (+1/0) at 0.13 eV. That puts (+1/0) 1.52 eV below HSE06's conduction-band bottom.", "At a charge of 0, with two unpaired electrons and 92% of the atoms' spin on one V, it has 3 As at 2.49 Å and 1 Sb at 2.63 Å, where Al had 3 As at 2.46 Å and 1 Sb at 2.58 Å. At a charge of −1, with three unpaired electrons and 90% of the atoms' spin on one V, it has 3 As at 2.55 Å and 1 Sb at 2.68 Å, where Al had 3 As at 2.46 Å and 1 Sb at 2.58 Å.", "In DD-RSH-CAM some of the charge is in a band at a charge of +1, so that state is left out.", "The defect's own relaxation in DD-RSH-CAM gained 0.03 eV at +2, 0.02 eV at 0, 0.04 eV at −1 and 0.04 eV at −2.", "At a charge of −1 the defect can capture a hole from the valence-band top, which frees 1.35 eV. The atoms then move, by 2.8 amu^½ Å in mass-weighted distance, and give 0.24 eV to phonons, so the emission peaks at 1.11 eV. Of that relaxation, 0.03 eV is the correction for the cell's size, mostly for the ions' polarisation beyond it. The motion and its forces are only those within the cell. By the forces that set off that motion, the phonons' mean energy is 30 meV, and so the Huang–Rhys factor is 8.0. That makes the band 0.20 eV wide at half its height in the cold, and 0.27 eV at 300 K. The two states' parabolas cross 1.3 eV up, which is the classical barrier to capture without light. Any error in DD-RSH-CAM's gap passes into these energies. Stiff modes rule the phonons' mean energy, so the Huang–Rhys factor is a lower bound. This isn't the light of a transition within V's own d or f shells, which wasn't calculated. This hybrid's light, as it's calculated here, wasn't checked against measurement.", "Where V has a partly filled d or f shell, its levels are less sure, since its starting structures and spins come from semilocal functionals, and a hybrid too can misplace such a shell."]}, "run_times": ["HSE06 single point, with a search for lower states, in our DFT code, 2 runs (64 atoms): 386 to 387 s each on 8 vCPUs (Intel Xeon).", "HSE06 relaxation, with a search for lower states, in our DFT code, 6 runs (64 atoms): 137 to 4,370 s each on 8 vCPUs (AMD EPYC, Intel Xeon).", "HSE06 band edges of the host in our DFT code, 2 runs (16 atoms): 43 s each on 16 vCPUs (Intel Xeon).", "HSE06 relaxation of the host's own cell in our DFT code (16 atoms): 30 s on 8 vCPUs (AMD EPYC).", "DD-RSH-CAM single point, with a search for lower states, in our DFT code, 2 runs (64 atoms): 509 to 788 s each on 8 vCPUs (Intel Xeon).", "DD-RSH-CAM relaxation, with a search for lower states, in our DFT code, 6 runs (64 atoms): 352 to 7,125 s each on 8 vCPUs (Intel Xeon).", "DD-RSH-CAM band edges of the host in our DFT code (16 atoms): 89 s on 16 vCPUs (Intel Xeon).", "DD-RSH-CAM relaxation of the host's own cell in our DFT code (16 atoms): 45 s on 8 vCPUs (AMD EPYC).", "HSE06 single point of a reference in our DFT code, 2 runs (1 atoms): 7 to 14 s each on 8 vCPUs (AMD EPYC).", "r²SCAN single point, with a search for lower states, in our DFT code, 3 runs (64 atoms): 60 to 560 s each on 8 vCPUs (Intel Xeon).", "r²SCAN single point of a reference in our DFT code, 2 runs (1 atoms): 2 to 3 s each on 8 vCPUs (AMD EPYC)."]}